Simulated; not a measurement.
{"formula": "NaInSiS4", "space_group": "Cmcm", "property": "refractive index and optical absorption", "method": {"name": "r²SCAN by independent particles, moved to HSE06's gap, without excitons, local fields, phonons or spin–orbit coupling", "program": "dft", "known_error": "In our tests on 54 crystals with direct gaps over 1.2 eV, it missed the refractive index measured below the gap by 3% on average, while Abbe numbers were about a quarter too high, and absorption near the edge was often only half the measured."}, "notes": ["The onsets share the error of HSE06's gap. In our tests on 150 semiconductors to which it gave 1 to 4 eV, HSE06 missed the measured gap by 0.3 eV on average, and was up to about 1 eV too narrow in ionic ones.", "The remaining notes are on the crystal's structure and ground state.", "The gap in r²SCAN is typically 20 to 30% too narrow, by our tests."], "structure": {"cell": {"a": 7.678, "b": 11.655, "c": 7.387}, "sites": [["Na", "4a", 0, 0, 0], ["In", "4c", 0, 0.3648, 0.25], ["Si", "4c", 0, 0.6386, 0.25], ["S", "8f", 0, 0.246, 0.5266], ["S", "8g", 0.2181, 0.524, 0.25]], "relaxed_in": "r²SCAN", "starting_structure": "a calculated one from the Alexandria database"}, "values": {"refractive_index_at_long_wavelengths": 2.14, "electronic_permittivity": 4.59, "refractive_index_at_589_nm": 2.23, "refractive_index_at_589_nm_by_polarisation": {"along a": 2.1, "along b": 2.27, "along c": 2.3}, "birefringence_at_long_wavelengths": 0.165, "birefringence_at_589_nm": 0.204, "abbe_number": null, "onset_of_direct_absorption_at_1_per_μm_eV": 3.21, "onset_above_band_gap_eV": 0.62, "onset_of_direct_absorption_at_10_per_μm_eV": 4.42, "direct_absorption_at_589_nm_per_μm": 0, "efficiency_of_an_ideal_solar_cell_0.5_μm_thick_by_direct_absorption_percent": 2.3}, "ground_state": {"method": "r²SCAN", "program": "dft", "energy_above_hull_meV_per_atom": 32, "magnetic_order": "none"}, "notes_on_the_results": {"notes": ["Every transition is moved up by 0.67 eV, which makes the least direct gap 2.74 eV, as in HSE06. The band gap in HSE06 is 2.59 eV, and without phonons nothing is absorbed between the two.", "The transition across r²SCAN's least direct gap, at Γ, is forbidden or nearly so: its Kane energy 2|p|²/m is under 0.01 eV. The first transition at that point whose mean Kane energy is 1 eV or more lies 1.25 eV higher.", "Direct absorption that is under 1 per μm, but can still matter in a thick piece, begins at the least direct gap of 2.74 eV.", "Some polarisation reaches 1 per μm at 3.10 eV, and at 3.84 eV all of them do, a spread of 0.74 eV. By axis, it is first reached at 3.24 eV along a, 3.84 eV along b and 3.10 eV along c.", "Up to 10 eV, the mean ε₂, smoothed by 0.1 eV, has peaks of 4.0 at 5.0 eV, 7.3 at 8.1 eV and 7.2 at 8.9 eV.", "The mean index rises by 0.0679 from 656 to 486 nm, for an Abbe number of 18.1, which doesn't count, since the crystal absorbs at or near those wavelengths.", "Sunlight (AM1.5G) offers 5.2 mA/cm² above the band gap of 2.59 eV, of which a film 500 nm thick on a mirror, with no reflection at its front, absorbs 1.1 by direct transitions. With only the radiative loss of a perfect absorber with that gap, a film's efficiency would be 2.3%."]}, "run_times": {"this_property": ["HSE06 single point with band energies (14 atoms, 36 k-points, bands at 3 k-points): 16 s on 16 vCPUs (Intel Xeon).", "r²SCAN single point with independent-particle optics (14 atoms, 48 k-points, 24-point k-mesh for the optics, 112 bands, k·p interpolation between the k-points): 66 s on 4 vCPUs (Intel Xeon).", "r²SCAN single point with independent-particle optics (14 atoms, 48 k-points, 1 k-point for the optics, 25 empty bands): 13 s on 4 vCPUs (Intel Xeon).", "Together these used 9.5 vCPU-minutes."]}}